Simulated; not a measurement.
{"formula": "W3Fe3N", "space_group": "Fd-3m", "property": "relaxed structure and formation energy", "method": {"name": "r²SCAN", "program": "our DFT code", "known_error": "On magnetic metals in our tests, it missed measured formation enthalpies by 0.08 eV per atom and volumes by 2% on average. Its competing phases and elements may have used one too. Put on one zero, their energies agreed within 0.13 meV per atom in nine of ten, but about one magnetic run in fifty ended in another state."}, "notes": ["A learned potential took the relaxation's first steps, and DFT finished it. No distortion of lower symmetry was looked for, except any that an order of spins or orbitals brings, so the crystal may be unstable against one.", "The values with spin–orbit coupling rest on a further run, with no atom moved and the spins started along c. All the others leave it out. In our tests on six compounds, our DFT code and VASP differed by 0.01 eV per atom on average in the coupling's effect on the formation energy.", "The hull is built from a list of measured and predicted phases of these elements, in the same method. Most of those were relaxed by a learned potential and then loosely by DFT, which in a few left the potential's cell as it was.", "In our tests the cohesive energies of 22 transition metals missed by 0.4 eV per atom on average, and a compound carries its elements' errors in proportion.", "The states at the Fermi level are averaged over about 0.1 eV.", "A label such as Fe1 counts that element's sites, in the structure's order.", "The formation energy is relative to bcc W, ferromagnetic bcc Fe and N₂ molecules.", "Our list of phases has no other structure of this formula, so none was compared.", "r²SCAN can give a metal moments that are too large, or that the real one lacks, and can choose the wrong order.", "r²SCAN puts the magnetic metals Cr, Fe and Co too low in energy beside many of their compounds, so this crystal's energy above the hull may be too high."], "structure": {"origin_choice": 2, "cell": {"a": 11.128}, "sites": [["W", "48f", 0.4282, 0.125, 0.125], ["Fe", "16c", 0, 0, 0], ["Fe", "32e", 0.2069, 0.2069, 0.2069], ["N", "16d", 0.5, 0.5, 0.5]], "relaxed_in": "r²SCAN", "before_relaxation": {"source": "a calculated one from the Materials Project", "space_group": "Fd-3m", "origin_choice": 2, "cell": {"a": 11.034}, "sites": [["W", "48f", 0.4218, 0.125, 0.125], ["Fe", "16c", 0, 0, 0], ["Fe", "32e", 0.2032, 0.2032, 0.2032], ["N", "16d", 0.5, 0.5, 0.5]]}}, "values": {"formation_energy_eV_per_atom": -0.046, "energy_above_hull_meV_per_atom": 92, "cohesive_energy_eV_per_atom": 6.14, "band_gap_eV": 0.0, "states_at_fermi_level_per_eV_per_atom": 0.75, "unenhanced_sommerfeld_coefficient_mJ_per_K2_per_mol_of_atoms": 1.76, "density_g_per_cm3": 14.13, "volume_Å3_per_atom": 12.31, "magnetic_order": "ferromagnetic", "kind_of_order_is_decided_in_this_method": true, "net_moment_μB_per_formula_unit": 8.04, "formation_energy_with_spin_orbit_eV_per_atom": -0.031, "band_gap_with_spin_orbit_eV": 0.0, "states_at_fermi_level_with_spin_orbit_per_eV_per_atom": 0.78, "dimensions_of_bonding": 3, "is_polar": false, "nearest_neighbours_Å": {"W–N": 2.12, "Fe–Fe": 2.4}, "neighbours": {"W": "2 N at 2.12 Å (136° apart), 6 Fe (2 at 2.67, 2 at 2.78 and 2 at 2.79 Å) and 8 W (4 at 2.91 and 4 at 3.10 Å)", "Fe1": "6 Fe at 2.40 Å and 6 W at 2.79 Å [icosahedron]", "Fe2": "6 Fe (3 at 2.40 and 3 at 2.58 Å) and 6 W (3 at 2.67 and 3 at 2.78 Å) [icosahedron]", "N": "6 W at 2.12 Å [NW₆ octahedron, angles 86 to 94°]"}, "lowest_mixture_of_other_formulas": [{"formula": "Fe", "share_of_atoms": 0.429}, {"formula": "WN", "space_group": "Pm-3m", "share_of_atoms": 0.286, "formation_energy_eV_per_atom": -0.481, "structure_is_from": "OQMD"}, {"formula": "W", "share_of_atoms": 0.286}], "energy_above_that_mixture_meV_per_atom": 92}, "measured": ["Measured: saturation moment per atom 0.326 μB (eta-6 carbide type, polycrystal, 5 K, SQUID magnetometry)."], "notes_on_the_results": {"notes": ["The relaxed crystal is itself among the listed phases, one from the Materials Project, and the Materials Project or the COD lists a sample in its space group."]}, "run_times": {"relaxation_and_ground_state": ["The learned potential PET-OMat, first guess at the structure, which DFT may not use (28 atoms): 13 s on 4 vCPUs (AMD EPYC).", "Our DFT code, r²SCAN single point, 2 runs (28 atoms): 11 s (5×5×5 k-mesh, light settings) and 17 s (3×3×3 k-mesh, spin-polarised) on 4 vCPUs (AMD EPYC).", "Our DFT code, r²SCAN single point, 14 runs (spin-polarised): from 9 s (28 atoms, 5×5×5 k-mesh, light settings) to 2.1 min (28 atoms, 7×7×7 k-mesh) on 16 vCPUs (AMD EPYC), summing to 8.5 min.", "Our DFT code, r²SCAN relaxation, 4 runs (28 atoms, 5×5×5 k-mesh, spin-polarised): from 38 s (8 steps) to 1.8 min (6 steps) on 16 vCPUs (AMD EPYC), summing to 4.0 min.", "Our DFT code, r²SCAN single point with band energies (28 atoms, 7×7×7 k-mesh, bands at 47 k-points, spin-polarised): 45 s on 16 vCPUs (AMD EPYC).", "Our DFT code, r²SCAN single point with density of states (28 atoms, 4×4×4 k-mesh, 8×8×8 k-mesh for the density of states, spin-polarised): 29 s on 16 vCPUs (AMD EPYC).", "Our DFT code, r²SCAN+SOC single point with density of states (28 atoms, 4×4×4 k-mesh, 8×8×8 k-mesh for the density of states): 12 min on 16 vCPUs (AMD EPYC).", "Together these used 6.9 vCPU-hours."]}}